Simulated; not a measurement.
{"formula": "MoFe3Pt12", "space_group": "P4/mmm", "property": "Bader charges", "method": {"name": "r²SCAN, with Bader's analysis of the density", "program": "our DFT code", "known_error": "In our tests on over 100 crystals, our DFT code's and VASP's mean charges of an element differed by 0.01 e in the median, and by about 0.3 e at most, in perchlorates, where our DFT code's match a calculation with all the electrons."}, "notes": ["A Bader charge is not an oxidation state: in a salt it's usually smaller, and in an alloy it also counts how the atoms share the space.", "Our own script averages the atoms' charges, and gives any maximum of the density on a bond between two like atoms of a non-metal or metalloid to those atoms.", "Electrons between the atoms, as in an electride, count as an atom's unless the density has a maximum there.", "The values leave out spin–orbit coupling.", "The remaining notes are on the crystal's structure and ground state.", "r²SCAN puts the magnetic metals Cr, Fe and Co too low in energy beside many of their compounds, so one that has been made can seem unstable, most of all where that element is among its competing phases.", "r²SCAN can give a metal moments that are too large, or that the real one lacks, and can choose the wrong order."], "caution": "The crystal's structure or ground state is in some doubt; see the notes after the results.", "structure": {"cell": {"a": 3.896, "c": 15.618}, "sites": [["Mo", "1a", 0, 0, 0], ["Fe", "1b", 0, 0, 0.5], ["Fe", "2g", 0, 0, 0.2562], ["Pt", "1c", 0.5, 0.5, 0], ["Pt", "1d", 0.5, 0.5, 0.5], ["Pt", "2h", 0.5, 0.5, 0.2508], ["Pt", "4i", 0, 0.5, 0.125], ["Pt", "4i", 0, 0.5, 0.3758]], "relaxed_in": "r²SCAN", "starting_structure": "a calculated one from the Alexandria database"}, "values": {"mean_charges_e": {"Mo": 1.28, "Fe": 1.04, "Pt": -0.37}, "mean_basin_volumes_Å3": {"Mo": 12.0, "Fe": 9.6, "Pt": 16.3}}, "ground_state": {"method": "r²SCAN", "program": "our DFT code", "energy_above_hull_meV_per_atom": 16, "magnetic_order": "ferrimagnetic", "kind_of_order_is_decided_in_this_method": false}, "notes_on_the_results": {"notes": ["The remaining notes are on the crystal's structure and ground state.", "The magnetic order is undecided, since the lowest states are too close to rank with confidence."]}, "run_times": {"this_property": ["Our DFT code, r²SCAN single point with Bader charges (32 atoms, 576 k-points, spin-polarised): 14 min on 16 vCPUs (AMD EPYC)."]}}